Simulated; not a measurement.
{"formula": "HgGa2S4", "space_group": "I-4", "property": "piezoelectric response", "method": {"name": "r²SCAN, from the Berry phases and stresses of strained cells, the Born charges and the vibrations at Γ, at 0 K", "program": "dft", "known_error": "In our tests of r²SCAN on three crystals like wurtzite, d₃₃ was 2 to 20% from the measured one, and a soft crystal's coefficients, or those whose electrons' and atoms' parts largely cancel, can be much further off."}, "notes": ["The coefficients are the independent ones of one domain, in Voigt's notation, with x along a and y in the plane of a and b. e is for a held strain, and d for a free crystal. Both change sign in the inverted crystal.", "The values leave out spin–orbit coupling.", "The remaining notes are on the crystal's structure and ground state.", "The gap in r²SCAN is typically 20 to 30% too narrow, by our tests."], "caution": "The crystal's structure or ground state is in some doubt; see the notes after the results.", "values": {"largest_longitudinal_e_C_per_m2": 0.39, "largest_longitudinal_d_pC_per_N": 6.5, "largest_shear_d_pC_per_N": 12.0, "size_of_hydrostatic_d_pC_per_N": 0.0, "largest_longitudinal_g_mV_m_per_N": 63.1, "largest_thickness_coupling_k2_percent": 1.8, "largest_shear_thickness_coupling_k2_percent": 3.8, "largest_clamped_film_e31f_C_per_m2": 0.38, "largest_harvesting_figure_GPa": 1.4, "e_C_per_m2": {"e14": 0.3, "e15": -0.21, "e31": -0.13, "e36": 0.25}, "d_pC_per_N": {"d14": 9.0, "d15": -6.3, "d31": -4.3, "d36": 8.5}, "elastic_constants_GPa": {"C11": 62.1, "C12": 29.6, "C13": 36.6, "C33": 62.7, "C44": 33.2, "C66": 31.2, "C16": 1.6}}, "structure": {"cell": {"a": 5.588, "c": 10.26}, "sites": [["Hg", "2a", 0, 0, 0], ["Ga", "2b", 0, 0, 0.5], ["Ga", "2c", 0, 0.5, 0.25], ["S", "8g", 0.2306, 0.2269, 0.6365]], "relaxed_in": "r²SCAN", "starting_structure": "a measured one from the Crystallography Open Database"}, "ground_state": {"method": "r²SCAN", "program": "dft", "energy_above_hull_meV_per_atom": 0, "magnetic_order": "none"}, "notes_on_the_results": {"notes": ["The longitudinal e is largest in size along (x, y, z) = (0.39, 0.72, 0.58), at +0.39 C/m². Of that, −0.63 comes from the electrons with the atoms held, and +1.02 from the atoms' shifts.", "A plate's most nearly longitudinal thickness vibration has a coupling k² of up to 1.8%, with the plate's normal along (x, y, z) = (0.36, 0.76, 0.54). Along it, the static permittivity with the cell held is 11.3, and the stiffness against stretching is 83 GPa. A shear thickness vibration's k² is up to 3.8%, with the normal along (x, y, z) = (0.46, 0.89, 0.00). Its motion is along (x, y, z) = (0.00, 0.00, 1.00), with an e of 0.37 C/m² in size and a stiffness at zero field of 33.2 GPa. The static permittivity along that normal is 11.5.", "In a film that its substrate holds in the plane, the transverse coefficient e₃₁,f, which is the charge on its faces for a stretch in the plane, is up to 0.38 C/m² in size, with the film's normal along (x, y, z) = (−0.22, 0.97, 0.13). With that normal, e₃₁,f is −0.38 C/m² for a stretch along (x, y, z) = (−0.68, −0.25, 0.69), against +0.32 for one across that. Of the −0.38, +0.51 comes from the electrons with the atoms held, and −0.89 from the atoms' shifts, to which the vibration at 310 cm⁻¹ (58% S and 42% Ga, by kinetic energy) gives −0.46. The harvesting figure e₃₁,f²/ε is up to 1.4 GPa, with the normal along (x, y, z) = (−0.22, 0.97, 0.13), where the film's relative permittivity is 11.5.", "In size, the largest longitudinal d is 6.5 pC/N, along (x, y, z) = (0.35, 0.74, 0.58). The largest voltage coefficient g of a plate with electrodes on its faces, which is d over the free crystal's permittivity, both along its normal, is 63.1 mV m/N, along (x, y, z) = (0.35, 0.73, 0.59). The largest shear coefficient of any cut is 12.0 pC/N in size, with the field along c, and the shear in the plane normal to the field. The crystal isn't polar, so an equal pressure on all sides gives no polarisation.", "The remaining notes are on the crystal's structure and ground state.", "Learned potentials relaxed some other structures of this formula and put them higher, and DFT didn't calculate them, so one may still be lower."]}, "run_times": {"this_property": ["r²SCAN DFPT Γ-point phonons, permittivity and Born charges with their ground state (7 atoms, 5×5×5 k-mesh, further k-points of its own for the field's response): 44 s on 4 vCPUs (AMD EPYC 9R45).", "r²SCAN single point with Berry-phase polarisation, 5 runs (7 atoms, 5×5×5 k-mesh): 9 to 19 s each on 4 vCPUs (AMD EPYC), summing to 72 s.", "Together these used 7.7 vCPU-minutes."]}}